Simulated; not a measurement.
{"formula": "CoInNbS3", "space_group": "P2_1/m", "property": "magnetic moments under pressure", "method": {"name": "r²SCAN, from cells of slightly less and more volume with the shape and atoms relaxed, at 0 K", "program": "dft", "known_error": "In our tests of r²SCAN on three strongly magnetic metals, the net moment's fall with pressure was within 12% of the measured one in two of them, but three times too small in YFe₂, and in 29 crystals whose d ln m/d ln V was 1 or more, another meta-GGA found no magnetic order in half, and typically differed by a factor of two in the rest."}, "notes": ["The remaining notes are on the crystal's structure and ground state.", "r²SCAN can give a metal moments that are too large, or that the real one lacks, and can choose the wrong order.", "r²SCAN puts the magnetic metals Cr, Fe and Co too low in energy beside many of their compounds, so this crystal's energy above the hull may be too high."], "caution": "The crystal's structure or ground state is in some doubt; see the notes after the results.", "values": {"log_moment_slope_with_log_volume": 1.03, "hydrostatic_bulk_modulus_GPa": 28.8}, "structure": {"cell": {"a": 7.883, "b": 3.474, "c": 9.966, "beta": 116.13}, "sites": [["Co", "2e", 0.0782, 0.25, 0.1078], ["In", "2e", 0.322, 0.25, 0.7902], ["Nb", "2e", 0.7139, 0.25, 0.6762], ["S", "2e", 0.07, 0.25, 0.3295], ["S", "2e", 0.5532, 0.25, 0.3839], ["S", "2e", 0.7664, 0.25, 0.9328]], "relaxed_in": "r²SCAN", "starting_structure": "a calculated one from the Alexandria database"}, "ground_state": {"method": "r²SCAN", "program": "dft", "energy_above_hull_meV_per_atom": 114, "magnetic_order": "antiferromagnetic", "kind_of_order_is_decided_in_this_method": false}, "notes_on_the_results": {"notes": ["With 2% less and more volume (steps of 0.02 in ln V), and the shape and atoms relaxed, in the same magnetic order, the pressure changes by +0.65 and −0.50 GPa, which is a bulk modulus of 28.8 GPa. Each 1% of volume changes a by 0.53%, b by 0.15% and c by 0.60%, and the angles too.", "The integral of the spin density's size, which is 0.38 μB per atom, changes by −2.18% when squeezed and by +1.96% when stretched, so d ln m/d ln V is 1.03.", "The remaining notes are on the crystal's structure and ground state.", "The crystal's relaxation moved far from the starting structure.", "The magnetic order is undecided, since the lowest states are too close to rank with confidence.", "The ground state's bands, in r²SCAN, touch or overlap only slightly, and that functional can close a real gap."]}, "run_times": {"this_property": ["r²SCAN relaxation in a fixed cell, 9 runs (24 atoms, 180 k-points, spin-polarised): from 50 s (3 steps) to 3.9 min (6 steps) on 16 vCPUs, summing to 23 min."]}}